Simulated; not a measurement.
{"formula": "BaBiO3", "space_group": "C2/m", "property": "electric field gradients and quadrupole couplings", "method": {"name": "r²SCAN", "program": "dft", "known_error": "In our tests on 74 crystals, 83 quadrupole couplings of various elements lay typically 10% from the measured ones, and within 25% four times in five, though small ones can be far off."}, "notes": ["The gradients are for atoms at rest. Vzz is the tensor's principal value of largest size. A coupling is the size of eQVzz/h, for the isotope's tabulated quadrupole moment Q (Stone, IAEA, INDC(NDS)-0833, 2021, and for Bi arXiv:2503.19488). A site's number counts its element's sites in the structure's order. The gradients are calculated with harder PAW data than usual, which can change the gradients at elements other than Bi by about a tenth.", "Spin–orbit coupling is left out, which can move the gradients at and beside Bi. In our tests it moved some heavy elements' by next to nothing, and Bi's in Bi₂Se₃ by over half."], "caution": "The crystal's structure or ground state is in some doubt; see the notes after the results.", "values": {"sites": {"Ba": {"Vzz_1e21_V_per_m2": -6.17, "asymmetry": 0.63, "isotope": "137Ba", "quadrupole_coupling_size_MHz": 35.2, "highest_NQR_line_MHz": 18.7}, "Bi1": {"Vzz_1e21_V_per_m2": -1.24, "asymmetry": 0.64, "Vzz_axis": "at 56° to its shortest bond (to O)", "isotope": "209Bi", "quadrupole_coupling_size_MHz": 12.7, "highest_NQR_line_MHz": 2.04}, "Bi2": {"Vzz_1e21_V_per_m2": -1.3, "asymmetry": 0.23, "Vzz_axis": "along a", "isotope": "209Bi", "quadrupole_coupling_size_MHz": 13.2, "highest_NQR_line_MHz": 2.19}, "O1": {"Vzz_1e21_V_per_m2": 10.9, "asymmetry": 0.05, "isotope": "17O", "quadrupole_coupling_size_MHz": 6.73, "highest_NQR_line_MHz": 2.02}, "O2": {"Vzz_1e21_V_per_m2": 10.8, "asymmetry": 0.01, "isotope": "17O", "quadrupole_coupling_size_MHz": 6.67, "highest_NQR_line_MHz": 2.0}}}, "structure": {"cell": {"a": 10.641, "b": 6.15, "c": 6.207, "beta": 125.33}, "sites": [["Ba", "4i", 0.2489, 0, 0.7425], ["Bi", "2a", 0, 0, 0], ["Bi", "2d", 0, 0.5, 0.5], ["O", "4i", 0.2606, 0, 0.1886], ["O", "8j", 0.0396, 0.2577, 0.3011]], "relaxed_in": "r²SCAN", "starting_structure": "a calculated one from the Open Quantum Materials Database"}, "ground_state": {"method": "r²SCAN", "program": "dft", "energy_above_hull_meV_per_atom": 0, "magnetic_order": "none"}, "notes_on_the_results": {"notes": ["By Löwdin's projections, Bi1's p orbital along the axis of Vzz holds 0.53 electrons, and the two across it 0.53 each on average; Bi2's p orbital along the axis of Vzz holds 0.57 electrons, and the two across it 0.57 each on average. These counts move charge from anions to cations, so they compare only between sites with like neighbours, and to about 0.03 electron. In our tests an imbalance of under 0.2 electron followed the gradient poorly.", "The remaining notes are on the crystal's structure and ground state.", "The crystal's relaxation began in space group P-1 with 10 atoms in the primitive cell, and ended within 0.03 Å of the higher symmetry of space group C2/m.", "In r²SCAN, a gap as narrow as this crystal's is often half the real one, or less."]}, "run_times": {"this_property": ["r²SCAN single point with electric field gradients (10 atoms, 6×6×6 k-mesh, 800 eV cutoff): 16 s on 16 vCPUs (AMD EPYC).", "r²SCAN single point (10 atoms, 6×6×6 k-mesh): 9 s on 16 vCPUs (AMD EPYC).", "Together these used 6.7 vCPU-minutes."]}}